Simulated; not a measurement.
{"formula": "Zr6NiSn2", "space_group": "P-62m", "property": "plasma frequency and Fermi velocity", "method": {"name": "r²SCAN", "program": "The DFT code and BoltzTraP2 26.3.1", "known_error": "In our tests on 28 metals, its plasma frequencies missed the measured ones by 13% in the median and were mostly too high, most of all in the magnets Fe and FeSn, at 1.7 and 2.6 times the measured."}, "notes": ["BoltzTraP2 interpolated the bands from 120 irreducible k-points. The sums over the Fermi surface are at 300 K, without spin–orbit coupling. The plasma frequency is Drude's, unscreened. All electrons are taken to have one mean free path λ, which isn't calculated. Correlations that make electrons heavier are left out."], "structure": {"cell": {"a": 7.93, "c": 3.556}, "sites": [["Zr", "3f", 0.3984, 0, 0], ["Zr", "3g", 0.7573, 0, 0.5], ["Ni", "1a", 0, 0, 0], ["Sn", "2d", "1/3", "2/3", 0.5]], "relaxed_in": "r²SCAN", "starting_structure": "a calculated one from the Materials Project"}, "values": {"plasma_frequency_eV": 3.67, "rms_fermi_velocity_1e5_m_per_s": 3.74, "resistivity_times_mean_free_path_1e-16_ohm_m2": 13.9, "lowest_plasma_frequency_eV": 2.1, "highest_plasma_frequency_eV": 5.62, "resistivity_times_mean_free_path_along_best_axis_1e-16_ohm_m2": 6.09, "resistivity_times_mean_free_path_along_worst_axis_1e-16_ohm_m2": 38.9}, "ground_state": {"method": "r²SCAN", "program": "dft", "energy_above_hull_meV_per_atom": 0, "magnetic_order": "none"}, "notes_on_the_results": {"notes": ["The plasma frequency is 2.10 eV in the ab plane and 5.62 along c, with a root mean square of 3.67. On their own k-mesh, these sums have 0.79 states per eV and atom at the Fermi level.", "The resistivity times λ is 38.9 × 10⁻¹⁶ Ω m² in the ab plane and 6.09 along c, with a harmonic mean of 13.9."]}, "run_times": {"this_property": ["r²SCAN single point with band energies (9 atoms, 275 k-points, bands at 49 k-points): 27 s on 4 vCPUs (AMD EPYC).", "r²SCAN single point with band energies, 2 runs (9 atoms, 275 k-points): 12 s (bands at 120 k-points) and 28 s (bands at 320 k-points) on 16 vCPUs (AMD EPYC).", "BoltzTraP2, band interpolation and Boltzmann transport, 2 runs (9 atoms, 10 bands): 4 s (49 irreducible k-points) and 5 s (120 irreducible k-points) on 4 vCPUs (AMD EPYC).", "Together these used 13 vCPU-minutes."]}}